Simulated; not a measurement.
{"formula": "BeS", "space_group": "F-43m", "property": "point defect", "of": {"defect": "interstitial Cu"}, "method": {"name": "r²SCAN supercell at one k-point, searched from several starting structures in PBEsol, corrected for its size, and set against HSE06's band edges", "program": "VASP 6.6.1, with our DFT code for the band edges and the permittivity, and pydefect 0.10.1 for the correction", "known_error": "This sort of defect wasn't checked systematically, but donors' levels deeper than 0.1 eV were 0.4 eV from measured ones on average, and anion vacancies' 0.6 eV; formation energies were 0.5 eV off for Schottky and Frenkel pairs, nearly all in halides, and a like calculation of neutral oxygen vacancies was 0.8 eV off."}, "notes": ["Charges from +3 to −1 were calculated, in a supercell of 54 atoms whose images lie 10.3 Å apart. There, at one mean-value k-point, away from Γ, VASP relaxed twelve defect structures with PBEsol, and then, with r²SCAN, the best at each charge that the defect held. A relaxation stops, often at its first step in the second functional, once it is predicted to gain under 4 meV more in the first or 8 meV in the second, and that gain is counted. One that runs out of steps may have up to 50 meV left. The size correction (after Kumagai and Oba) uses a static permittivity of 7.1.", "Where Cu has a partly filled d or f shell, its levels are less sure, since r²SCAN misplaces such a shell.", "The remaining notes are on the crystal's structure and ground state.", "The gap in r²SCAN is typically 20 to 30% too narrow, by our tests."], "caution": "Some of these results are doubtful; see the notes after them.", "structure": {"cell": {"a": 4.869}, "sites": [["Be", "4a", 0, 0, 0], ["S", "4c", 0.25, 0.25, 0.25]], "relaxed_in": "r²SCAN", "starting_structure": "a measured one from the Crystallography Open Database"}, "values": {"host_band_gap_eV": 4.09, "stable_charges": [1, -1], "further_charges_may_be_stable": true, "transition_levels": [{"charges": "+1/-1", "above_valence_band_eV": 3.85, "below_conduction_band_eV": 0.24}], "formation_energy_with_fermi_level_at_valence_band_top_eV": {"+1": 0.47, "-1": 8.16}, "formation_energy_with_fermi_level_in_mid_gap_eV": 2.52, "growth_for_these_energies": {"favours_the_defect": "most", "chemical_potentials_from_elements_at_0_K_eV": {"Cu": 0.0}, "in_equilibrium_with": ["elemental Cu"]}}, "ground_state": {"method": "r²SCAN", "program": "our DFT code", "energy_above_hull_meV_per_atom": 0, "magnetic_order": "none"}, "notes_on_the_results": {"notes": ["Aligned by the mean electrostatic potential, HSE06's valence-band top lies 0.45 eV below r²SCAN's, and its conduction-band bottom 0.04 eV above r²SCAN's, whose gap is 3.60 eV with the supercell's settings. Unless it is said below, a deep level stays put while those edges move, so its depth changes by that edge's shift.", "The level (+1/−1) is where those two charges cross, but the charge 0 may be stable between them, since the search for a trapped electron found only one that has at most a quarter of its orbital on any one atom, and whose depth this method can't give. The charge of −1 may not be stable at all, since the state at a charge of 0 may lie lower.", "At a charge of +1, it has 4 S at 2.21 Å and 6 Be at 2.46 to 2.55 Å. At a charge of −1, it has 4 S at 2.21 Å and 6 Be at 2.39 to 2.46 Å, and 4 Be atoms have moved 0.7 to 0.8 Å away from it.", "These further numbers aren't settled. By r²SCAN's own states, at +1, 0 and −1, (+1/0) lies 0.14 eV inside the conduction band. A carrier in a wide orbital is counted from its band edge there, and moves with it from r²SCAN to HSE06. The energy of an electron in a wide orbital depends on the cell. At its one k-point, the perfect crystal's lowest empty level lies 0.68 eV above the conduction-band bottom. At a charge of 0 the search for a trapped electron found one that is bound by 0.16 eV, but only 21% of it lies on its leading atom. The distortion that traps the electron costs 0.33 eV, so that its light would peak at 3.60 eV.", "Only the nearest neighbours are listed, so longer bonds may be left out. HSE06 often makes so wide a gap too narrow, by a few tenths of an eV or, in the widest, by over 2 eV, so levels may lie further from one edge or both than is given, and one just inside the true gap may be missed. The edges' error also passes into the formation energies of charged states, and of those with a shallow or localised carrier."]}, "run_times": {"this_property": ["Our DFT code, r²SCAN single point (2 atoms, 7×7×7 k-mesh): 1 s on 4 vCPUs (Intel Xeon).", "Our DFT code, HSE06 single point with band energies (2 atoms, 6×6×6 k-mesh, bands at 2 k-points): 3 s on 16 vCPUs (AMD EPYC).", "Our DFT code, r²SCAN single point with band energies (2 atoms, 9×9×9 k-mesh, bands at 4 k-points): 2 s on 4 vCPUs (AMD EPYC).", "Our DFT code, r²SCAN DFPT Γ-point phonons, permittivity and Born charges with their ground state (2 atoms, 7×7×7 k-mesh, 8×8×8 k-mesh for the field's response in a reduced basis): 19 s on 4 vCPUs (AMD EPYC).", "pydefect, finite-size charge corrections, 20 runs: 2 to 3 s each on 4 vCPUs (AMD EPYC), summing to 48 s.", "Its runs, timed or not, include those on the perfect crystal, and any on an element, but not those behind its hull of competing phases."]}}